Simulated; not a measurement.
{"formula": "BiTe", "space_group": "P-3m1", "property": "dilute substitutional solute", "of": {"solute": "Cu"}, "method": {"name": "r²SCAN+rVV10 supercell, relaxed in a fixed cell and corrected for its strain", "program": "dft", "known_error": "In pure non-magnetic metals, plain r²SCAN missed 22 measured heats of solution by 0.13 eV on average and up to 0.5, 32 changes of volume by 0.6 Å³ and up to 3.8, with transition metals' the worst, and 18 bindings with a vacancy by 0.07 eV and up to 0.2, and all three heats at saturation were 0.3 to 0.7 eV too high; no compound was checked."}, "notes": ["One atom of Cu took the place of one of Bi or Te in a supercell of 84 atoms that repeats every 11.7 Å, and the atoms were relaxed in the fixed cell. Each of six unlike sites was calculated.", "An element's sites are numbered in the order in which the structure lists them.", "The values leave out spin–orbit coupling."], "caution": "Some of these results are doubtful; see the notes after them.", "structure": {"cell": {"a": 4.422, "c": 24.746}, "sites": [["Bi", "2c", 0, 0, 0.1277], ["Bi", "2d", "1/3", "2/3", 0.2911], ["Bi", "2d", "1/3", "2/3", 0.5335], ["Te", "2c", 0, 0, 0.3604], ["Te", "2d", "1/3", "2/3", 0.0593], ["Te", "2d", "1/3", "2/3", 0.7902]], "relaxed_in": "r²SCAN+rVV10", "starting_structure": "a measured one from the Crystallography Open Database"}, "values": {"heat_of_solution_from_its_element_eV": null, "heat_of_solution_at_saturation_eV": null, "change_of_volume_Å3_per_solute_atom": null}, "ground_state": {"method": "r²SCAN+rVV10", "program": "dft", "energy_above_hull_meV_per_atom": 4, "magnetic_order": "none"}, "notes_on_the_results": {"notes": ["With the Cu on Bi2 or Bi1, a check fails. It seems to shift the Fermi level of so small a supercell, which can make its energy far too high. So the numbers below are only as calculated, and none counts as a value.", "Its heat of solution on Bi2 is 0.70 eV, counted from fcc Cu (space group Fm-3m). That is for the growth of the host that favours the solute most, with a chemical potential, counted from the element at 0 K, of −0.04 eV for Bi, in equilibrium with solid Bi₄Te₃ from the Materials Project and solid Bi₂Te₃ from the Materials Project. The heat would be 0.73 eV on Bi1, 1.99 eV on Te1, 2.03 eV on Bi3, 2.04 eV on Te3 and 2.12 eV on Te2, in the growth that favours each. None of the compounds of Cu that were calculated would form first in that growth, so the heat at saturation is the same. The higher the heat at saturation, the less dissolves.", "With the Cu on Bi2, relaxing moves the nearest atoms: 6 Te by 0.06 Å inwards on average. The Cu ends 1.20 Å off the site, and as nearest neighbours has 3 Te at 2.53 Å. By the cell's stress and the host's bulk modulus, each atom of Cu would shrink the crystal by 11.4 Å³, or 33% of a mean atom's volume. The Cu has next to no moment.", "On Te1 the Cu would change the volume by −18.0 Å³, has next to no moment, and has 6 Bi at 2.77 to 3.51 Å. On Bi3 it would change the volume by −9.1 Å³, ends 0.57 Å off the site, has a moment of 0.14 μB, and has 3 Bi at 2.64 Å. On Te3 it would change the volume by −14.6 Å³, has next to no moment, and has 6 Bi at 2.80 to 3.23 Å.", "No site between the atoms was calculated. Each cell was relaxed again after the Cu had been pushed 0.3 Å off its place, so that no symmetry could hold it. That gained no more than 0.02 eV. A lower form may still have been missed. Zero-point motion and the entropy of vibrations are left out.", "Only the neutral solute was calculated. The host's bands only touch or overlap slightly, so the real crystal may have a gap, and a charged solute may then cost less.", "The remaining notes are on the crystal's structure and ground state.", "The ground state's bands, in r²SCAN+rVV10, touch or overlap only slightly, and that functional can close a real gap.", "Spin–orbit coupling takes the ground state's density of states at the Fermi level from 0.02 to 0.07 per eV per atom."]}, "run_times": {"this_property": ["Choice of a supercell: 2 s on 16 vCPUs (AMD EPYC).", "r²SCAN+rVV10 single point (12 atoms, 168 k-points): 33 s on 4 vCPUs (AMD EPYC).", "r²SCAN+rVV10 single point, 2 runs (12 atoms, 168 k-points): 58 to 60 s each on 4 vCPUs (AMD EPYC).", "r²SCAN+rVV10 single point, 12 runs (84 atoms): from 88 s (4 k-points, spin-polarised) to 8.0 min (24 k-points, spin-polarised) on 16 vCPUs (AMD EPYC), summing to 41 min.", "r²SCAN+rVV10 relaxation in a fixed cell, 20 runs (84 atoms, 4 k-points): from 40 s (6 steps) to 5.3 min (spin-polarised, 10 steps) on 16 vCPUs (AMD EPYC), summing to 43 min.", "Together these used 22 vCPU-hours.", "Its runs, timed or not, include those on the perfect crystal, but not any shared ones behind its elements' energies and its competing phases."]}}